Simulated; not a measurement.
{"formula": "NaClF2", "space_group": "R-3m", "property": "effective masses", "method": {"name": "r²SCAN without spin–orbit coupling or phonons, as the bare bands' conductivity masses, averaged over each edge's carriers at 300 K", "program": "The DFT code and BoltzTraP2 26.3.1", "known_error": "We have no test on bands as narrow as its holes', whose masses depend strongly on the functional, and whose real carriers often hop as small polarons, while in our tests the electrons' masses of 12 semiconductors were 8% off HSE06's."}, "notes": ["A carrier's mass is the harmonic mean over directions.", "The distance to the next band is the least at one k-point, among the states within 0.1 eV of the edge.", "Coordinates of k are in the reciprocal axes of the conventional cell.", "The remaining notes are on the crystal's structure and ground state.", "The gap of a halide in r²SCAN is typically 25 to 35% too narrow, by our tests."], "values": {"electron_mass_mₑ": 1.0, "electron_masses_by_direction_mₑ": {"in the ab plane": 1.9, "along c": 0.54}, "electron_density_of_states_mass_mₑ": 1.2, "effective_density_of_conduction_states_at_300_K_per_cm3": 3.2e+19, "conduction_bottom_at": "zone-boundary point k = (0, 0, 1.5)", "distance_to_the_next_conduction_band_eV": 4.22, "hole_mass_mₑ": 3.8, "hole_masses_by_direction_mₑ": {"in the ab plane": 3.0, "along c": 8.1}, "hole_density_of_states_mass_mₑ": 6.4, "effective_density_of_valence_states_at_300_K_per_cm3": 4e+20, "valence_top_at": "Γ", "distance_to_the_next_valence_band_eV": 0.0}, "structure": {"cell": {"a": 3.684, "c": 17.119}, "sites": [["Na", "3a", 0, 0, 0], ["Cl", "3b", 0, 0, 0.5], ["F", "6c", 0, 0, 0.3899]], "relaxed_in": "r²SCAN", "starting_structure": "a calculated one from the Open Quantum Materials Database"}, "ground_state": {"method": "r²SCAN", "program": "dft", "energy_above_hull_meV_per_atom": 9, "magnetic_order": "none"}, "notes_on_the_results": {"notes": ["Two bands meet at the valence top, to within 5 meV."]}, "run_times": {"this_property": ["r²SCAN single point with band energies, 5 runs (4 atoms, 196 k-points): from 3 s to 9 s (both of those: bands at 228 k-points) on 4 vCPUs, summing to 27 s.", "BoltzTraP2, band interpolation and Boltzmann transport (4 atoms, 3 bands, 514 irreducible k-points): 9 s on 4 vCPUs (AMD EPYC).", "Together these used 2.4 vCPU-minutes."]}}